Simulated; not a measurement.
{"material": "amorphous Ge₂₆As₅Te₄₄Se₂₅", "nominal_atomic_percent": {"As": 5.0, "Ge": 26.0, "Se": 25.0, "Te": 44.0}, "how_its_cells_were_made": "A learned potential (a NEP) cooled 6 melts of about 100 atoms (starting temperature 1200 K) at 0.7 K/ps, under 0.3 GPa, and another, PET-MAD, annealed them. VASP, in r²SCAN+rVV10 without spin, then relaxed each glass's atoms and volume at 0 K. The melts were cooled under a load, which was chosen to bring six trial glasses near their measured densities. So fast a quench leaves more disorder than a real glass has, and the composition may really crystallise or unmix.", "cells": 6, "density": {"method": "The volume that VASP's r²SCAN+rVV10 gave after the learned potential's quench.", "known_error": "It was about 4% under the measured density in 32 chalcogenide glasses and films.", "g_per_cm3": 4.99}, "thermal_conductivity": {"method": "Calculated by the harmonic theory of Allen and Feldman, in r²SCAN+rVV10 without spin, by our plane-wave PAW DFT code. That relaxed each cell's atoms again at its volume, to 0.003 eV/Å, and found its force constants by perturbation theory, at 300 eV and Γ. They were interpolated to 4×4×4 wavevectors, with the long-ranged forces of the Born charges. Those forces are left out in cells 1 and 3, and the levels there are smeared by 0.05 eV. A mode's diffusivity sums its couplings to the others by the heat flux, and we gave that sum's delta function a Gaussian's standard deviation of 0.32 to 0.33 meV, which is four spacings of the lower half of the modes. The modes have Bose–Einstein statistics, and the structure is frozen at every temperature. Anharmonicity, the long free paths of sound waves, any electrons' heat and a film's interfaces are left out.", "known_error": "It usually reads low, and it failed its check on changes. For about 35 chalcogenide glasses and films at room temperature, it gave a median of about 0.75 of the measured value, and 0.6 to 1.15 for eight in ten. Most bulk selenides read about 0.7, as did Ge₂Sb₂Te₅, the best-measured film, while one laboratory's films and two Te-rich glasses mostly read high. It followed the changes among bulk Ge–Ga–Se glasses, but among like tellurides it did worse than assuming none. Other temperatures are unchecked, and many such glasses soften or crystallise below 600 K.", "numerical_tests": "In tests on about ten chalcogenide cells, another k-point moved the value at 300 K by up to 4%, and the recommended 500 eV by about 1% at most. Leaving out the Born charges' forces lowered it by 2 to 6%. VASP's force constants, with our own sum, gave 7% more in one cell. Twice the atoms moved GeSe₂'s by −1 ± 3%.", "cautions": ["Some of these results are doubtful; see the notes after them."], "at_300_k_w_per_m_k": 0.128, "its_standard_error_over_the_cells": 0.002, "by_cell_at_300_k_w_per_m_k": {"1": 0.128, "2": 0.131, "3": 0.131, "4": 0.131, "5": 0.121, "6": 0.126}, "thermal_diffusivity_at_300_k_mm2_per_s": 0.106, "by_temperature_w_per_m_k": {"100 K": 0.12, "150 K": 0.125, "200 K": 0.127, "250 K": 0.127, "300 K": 0.128, "400 K": 0.129, "500 K": 0.129, "600 K": 0.129}, "notes_on_the_results": {"cautions": ["In cell 6, some interpolated modes away from Γ are imaginary, and are left out.", "Cell 3: Its response to a field was very uneven, or off by over 10% by the program's estimate, so it was run again without the field."]}}, "minimum_thermal_conductivity": {"method": "Cahill and Pohl's formula, for comparison, with the speeds of sound from Voigt's averages of VASP's r²SCAN+rVV10 elastic constants. For those a learned potential proposed how the ions follow a strain.", "known_error": "It reads high. For about 35 chalcogenides, the value at 300 K was a median 1.3 times the measured one, and 1.1 to 2.1 for eight in ten. Such cells' Young's moduli average about 14% under the measured ones, so the speeds are probably a little low.", "longitudinal_and_transverse_speeds_km_per_s": [2.26, 1.26], "at_300_k_w_per_m_k": 0.26, "at_high_temperature_w_per_m_k": 0.26}, "thermodynamics": {"method": "Our harmonic sums over the same r²SCAN+rVV10 modes of our DFT code, at constant volume.", "known_error": "They weren't checked against measurements. They leave out anharmonicity, expansion, the glass transition and the configurational entropy.", "heat_capacity_j_per_g_k": {"100 K": 0.189, "150 K": 0.218, "200 K": 0.232, "250 K": 0.239, "300 K": 0.243, "400 K": 0.247, "500 K": 0.249, "600 K": 0.25}, "vibrational_entropy_at_300_k_j_per_k_and_mole_of_atoms": 44.6, "zero_point_energy_mev_per_atom": 23.2}, "vibrations": {"method": "Our sums over the same harmonic r²SCAN+rVV10 modes and Allen–Feldman diffusivities of our DFT code, with the cells pooled. A participation ratio is 1 where all atoms share a mode's energy equally.", "known_error": "They weren't checked against measurements. In four cells of various glasses, VASP's wavenumbers agreed within about 5 cm⁻¹ (root mean square). So small a cell describes the lowest band poorly, and overstates a localised mode's participation ratio.", "columns": ["per cent of the modes", "their mean diffusivity in mm²/s", "per cent of the conductivity at 300 K", "their mean participation ratio at Γ", "per cent of the infrared intensity at Γ, by the Born charges of cells 2, 4, 5 and 6"], "by_wavenumber_per_cm": {"0 to 20": [3.0, 0.452, 13.2, 0.34, 0.4], "20 to 40": [10.5, 0.262, 27.0, 0.42, 2.1], "40 to 60": [13.3, 0.185, 24.1, 0.43, 3.8], "60 to 80": [13.4, 0.134, 17.5, 0.45, 5.0], "80 to 100": [10.7, 0.088, 9.2, 0.38, 6.5], "100 to 120": [6.2, 0.047, 2.8, 0.25, 6.3], "120 to 140": [4.2, 0.025, 1.0, 0.15, 7.4], "140 to 160": [5.7, 0.025, 1.4, 0.14, 7.5], "160 to 180": [5.3, 0.015, 0.8, 0.1, 6.3], "180 to 200": [4.2, 0.009, 0.4, 0.07, 6.5], "200 to 220": [5.2, 0.012, 0.6, 0.08, 9.3], "220 to 240": [6.1, 0.016, 0.9, 0.1, 11.9], "240 to 260": [4.7, 0.017, 0.7, 0.1, 12.5], "260 to 280": [3.7, 0.011, 0.3, 0.08, 8.3], "280 to 300": [3.0, 0.007, 0.2, 0.06, 5.0], "300 to 320": [0.7, 0.002, 0.0, 0.04, 1.1]}}, "dielectric_response": {"method": "Perturbation theory in r²SCAN+rVV10 by our DFT code, on one shifted k-point, with the ions' part from the harmonic modes at Γ. One soft mode can dominate that part in a cell, so these are medians over cells 2, 4, 5 and 6.", "known_error": "These weren't checked against measurements, and defect levels in a quenched cell's gap can inflate them. In 99 chalcogenide cells the electronic constant was a median 6% above that of a method in VASP, and the static one 9%. In cells 2, 4, 5 and 6, the program warned that the k-points may be too few for this response.", "electronic_dielectric_constant": 12.0, "static_dielectric_constant": 20.1, "mean_born_charges_e": {"As": 1.09, "Ge": 2.25, "Se": -1.59, "Te": -0.54}}, "run_times": ["r²SCAN+rVV10 relaxation, perturbation theory and Allen–Feldman sums in our DFT code, 2 runs (99 atoms): 1,104 to 1,190 s each on 16 vCPUs (AMD EPYC).", "r²SCAN+rVV10 relaxation, perturbation theory with a field and Allen–Feldman sums in our DFT code, 5 runs (99 to 101 atoms): 1,208 to 3,950 s each on 16 vCPUs (AMD EPYC)."]}